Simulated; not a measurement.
{"property": "adsorption energy", "adsorbate": "SiH2(NEt2)2", "adsorbate_name": "bis(diethylamino)silane", "adsorbate_formula": "C8H22N2Si", "surface": "bare hexagonal La₂O₃(0001)", "series": ["Adsorption of the disubstituted silanes, SiH2X2, on bare hexagonal La₂O₃(0001), changing the group X", "Adsorption of SiH2(NEt2)2 on bare oxides, changing the oxide"], "definition": "The energy of the slab with one adsorbate, less those of the relaxed clean slab and the free adsorbate, so that a negative one means binding. It has no zero-point, thermal or spin–orbit term.", "method": "Plane-wave PAW DFT, with a dipole correction and Gaussian smearing of 0.01 eV, extrapolated to none. r²SCAN+rVV10 relaxed the slabs at a cutoff of 570 eV with the Γ point. rev-vdW-DF2, RPBE-D3, HSE06-D3 and ωB97M-V are self-consistent single points on those structures, at 510 eV (570 for ωB97M-V). D3 is the dftd3 library's, with zero damping for RPBE and Becke–Johnson damping for HSE06. The free adsorbate is in a box, at Γ, relaxed from a conformer that the learned potential OrbMol chose. The DFT code's cutoffs are the middle of a smooth edge, and its single points have its search for lower electronic states. The slab's runs have no spin, and that with the adsorbate was tested for a magnetic state.", "slab": "The slab was cut from the bulk crystal, with 2 layers of five planes, of which the lowest is held. Its back is bare and relaxed. Its pattern was then repeated in a wider cell. Its cell has 72 O and 48 La, and one adsorbate on one side, which is 0.62 per nm².", "search": "The learned potential PET-MAD with D3 and another learned potential proposed poses from 240 starts and 48 further moves. DFT took a few steps in 10 trials, and went on to relax 4. The search was for the whole molecule, and didn't look for its reactions, whose products may lie much lower. Starts were put in contact, so a barrier may lie between the gas and a structure here.", "known_errors": "Against 25 measured energies of small molecules on bare MgO, TiO₂ and ZnO, r²SCAN+rVV10 passed our check. It missed them by 0.12 eV on average (20% of their mean), always binding too strongly, and changes between like cases by 0.08 eV (23%). The other methods' errors in the energies were 9% in rev-vdW-DF2, 17% in RPBE-D3, 24% in HSE06-D3 and 19% in ωB97M-V. None of those adsorbates had Si, so this case counts as unchecked. In 76 adsorptions of molecules on silicon and, less often, its oxide and nitride, mostly weak ones, the mean differences from our values corrected to CCSD(T) were 8% (0.05 eV) for r²SCAN+rVV10, 10% for rev-vdW-DF2, 12% for ωB97M-V, 15% for RPBE-D3 and 17% for HSE06-D3. In 70 random cases, two searches that were at least as thorough as this one differed by over 0.05 eV in five (by up to 1.2 eV, or about 50%), and in a sixth only one of them found a minimum with the molecule whole. So a lower structure is missed in a few per cent or more. In 25 cases, 1.3 to 2 times the area moved the energy by 0.02 eV on average (1%), and 0.19 at most. In 27 cases on nine crystalline faces, a slab half as thick again moved it by 0.01 eV on average (1%) and 0.08 at most, but on rutile TiO₂(110) the thickness moved it by up to 0.3 eV (12%).", "adsorption_energy_eV": {"r²SCAN+rVV10": -1.95, "rev-vdW-DF2": -1.53, "RPBE-D3": -1.51, "HSE06-D3": -2.48, "ωB97M-V": -2.05}, "agreement": "The 5 functionals agree on the sign. They span 0.97 eV, or 50% of r²SCAN+rVV10's value.", "log10_of_the_desorption_rate_per_s": {"about": "Only an estimate, which takes the binding energy for the barrier. Its prefactor of 1e16 per second is assumed, and could be off by two or three powers of ten. Each 0.1 eV of error in the energy is about another, and r²SCAN+rVV10 mostly binds too strongly, so the true rate is probably higher, and may lie outside the range. A reaction may come first.", "150 °C": {"r²SCAN+rVV10": -7, "range_over_the_functionals": [-14, -2]}, "300 °C": {"r²SCAN+rVV10": -1, "range_over_the_functionals": [-6, 3]}}, "in_r²SCAN+rVV10": {"geometry": {"about": "A bond here is a distance within 0.4 Å of the sum of two covalent radii, or 0.3 Å with H.", "binding": "Its Si is bonded to 1 O of the surface; 2 of its N are each bonded to 1 La of the surface.", "bonds_to_the_surface": {"adsorbate Si (which had bonds to 2 H and 2 N) to surface O (which had bonds to 3 La)": {"ang": [1.69], "bond_index_ICOBI": [0.63]}, "adsorbate N (which had bonds to 2 C and 1 Si) to surface La (which had bonds to 6 O)": {"ang": [2.9, 2.9], "bond_index_ICOBI": [0.22, 0.22]}}, "height_of_its_lowest_Si_over_the_outermost_O_ang": 1.57, "its_most_changed_bonds_free_and_adsorbed_ang": {"Si–H": [[1.491, 1.599], [1.489, 1.569]], "Si–N": [[1.711, 1.791], [1.713, 1.791]], "C–N": [[1.455, 1.471], [1.457, 1.471], [1.455, 1.468], [1.458, 1.468]]}, "largest_move_in_the_slab_but_for_H_ang": {"La": 0.19}, "shortest_distance_to_its_periodic_images_ang": 5.69}, "parts_of_the_energy_eV": {"straining_the_slab": 0.5, "straining_the_adsorbate": 1.91, "between_its_periodic_images_without_the_slab": -0.01, "joining_the_two_in_those_shapes": -4.35}, "rVV10's_term_within_the_whole_eV": -0.82, "bader_charges_e": {"net_on_the_adsorbate's_atoms": 0.06, "at_its_closest_bonds_before_and_after": {"adsorbate Si (which had bonds to 2 H and 2 N)": [3.02, 3.08], "surface O (which had bonds to 3 La)": [-1.38, -1.56], "adsorbate N (which had bonds to 2 C and 1 Si)": [-1.55, -1.48], "surface La (which had bonds to 6 O)": [2.09, 2.08]}}, "dipole_of_the_free_adsorbate_debye": 1.08, "shift_of_the_vacuum_level_on_adsorption_eV": -0.14, "other_relaxed_structures": [{"binding": "Its Si is bonded to 1 O of the surface; 2 of its N are each bonded to 1 La of the surface; 1 of its H is bonded to 1 La of the surface.", "closest_bonds": ["adsorbate Si (which had bonds to 2 H and 2 N) to surface O (which had bonds to 3 La), 1.70 Å", "adsorbate N (which had bonds to 2 C and 1 Si) to surface La (which had bonds to 6 O), 2.90 Å"], "energy_from_the_same_zero_eV": -1.89}], "structure": {"about": "In Å, from the slab's nearest atom, with z along the outward normal.", "cell_ang": [[13.609, 0.0, 0.0], [-6.805, 11.786, 0.0], [0.0, 0.0, 34.0]], "adsorbate": ["Si 0.14 -0.25 1.67", "H -0.62 1.08 1.97", "H 0.93 -1.61 1.35", "C 1.40 2.09 4.12", "C 1.78 1.80 2.67", "N 1.70 0.39 2.29", "C 2.59 -0.48 3.08", "C 4.06 -0.10 3.01", "H 0.39 1.71 4.34", "H 2.09 1.63 4.83", "H 1.40 3.17 4.30", "H 1.09 2.36 2.02", "H 2.78 2.17 2.46", "H 2.27 -0.51 4.13", "H 2.47 -1.50 2.68", "H 4.26 0.87 3.49", "H 4.42 -0.04 1.98", "H 4.66 -0.85 3.53", "C -2.52 -0.16 4.12", "C -2.45 -0.63 2.67", "N -1.19 -1.28 2.29", "C -0.88 -2.48 3.08", "C -1.95 -3.56 3.01", "H -1.69 0.52 4.33", "H -2.47 -0.99 4.82", "H -3.45 0.38 4.29", "H -3.28 -1.32 2.46", "H -2.59 0.24 2.02", "H 0.05 -2.89 2.69", "H -0.70 -2.22 4.13", "H -2.89 -3.24 3.47", "H -2.17 -3.85 1.98", "H -1.61 -4.45 3.54"], "nearest_atoms_of_the_slab": ["O 0.00 0.00 0.00", "O -3.39 -2.10 -0.02", "O 3.51 1.89 -0.02", "O -3.40 1.93 0.14", "O 0.03 3.91 0.14", "La -1.18 2.04 -0.47", "La -1.12 -2.20 -0.46", "La 2.47 -0.13 -0.46", "O 3.55 -2.08 0.11", "O 0.02 -4.12 0.11", "O -3.38 -6.01 0.14", "O 6.90 -0.08 0.14", "La -4.46 -0.07 -0.50", "La 2.29 3.83 -0.50", "La 2.30 -3.98 -0.44", "O 1.21 -2.10 -1.93", "La -4.51 -4.08 -0.53", "La 5.79 1.86 -0.53", "La -1.12 -6.05 -0.50", "La 5.80 -2.05 -0.50"]}}, "orbital_levels_from_the_vacuum_eV": {"about": "A thin slab's edges differ from a thick crystal's, and may be those of either face. An empty level within 1.2 eV of the vacuum is left out.", "r²SCAN+rVV10": {"clean_slab_over_the_whole_zone": {"highest_filled": -5.74, "lowest_empty": -1.34}, "free_adsorbate": {"highest_filled": -4.99}, "clean_slab_on_the_mesh": {"highest_filled": -5.8, "lowest_empty": -1.34}, "with_the_adsorbate_on_the_mesh": {"highest_filled": -5.33, "lowest_empty": -1.21, "shares_of_those_on_the_adsorbate": [0.9, 0.01]}}, "HSE06": {"clean_slab_over_the_whole_zone": {"highest_filled": -6.36}, "free_adsorbate": {"highest_filled": -5.65}, "clean_slab_on_the_mesh": {"highest_filled": -6.44}, "with_the_adsorbate_on_the_mesh": {"highest_filled": -5.96, "shares_of_those_on_the_adsorbate": [0.9]}}}, "runs_below": "They are those on the slab with its adsorbate, and any that ran out of memory. The references' had like inputs, and are left out with their warnings. The first steps were stopped after six on purpose, which the DFT code can call a failure.", "run_times": ["relaxations with a learned potential, and not DFT (153 atoms): 32 s on one shared H100.", "search for poses with the learned potential PET-MAD-S 1.6.0 and D3 (153 atoms): 2,011 s on 16 vCPUs (Intel Xeon).", "r²SCAN+rVV10 first steps from several poses in the DFT code, 3 runs (153 atoms): 522 to 2,562 s each on 8 vCPUs (Intel Xeon).", "r²SCAN+rVV10 relaxation, 4 runs (153 atoms): 237 to 1,328 s each on 8 vCPUs (AMD EPYC, Intel Xeon).", "r²SCAN+rVV10 single point, 2 runs (153 atoms): 168 to 201 s each on 16 vCPUs (AMD EPYC).", "run in the DFT code that needed more memory, 3 runs: 147 to 1,659 s each on 8 vCPUs (AMD EPYC, Intel Xeon).", "rev-vdW-DF2 and RPBE single points (153 atoms): 178 s on 8 vCPUs (Intel Xeon).", "HSE06 single point (153 atoms): 729 s on 8 vCPUs (AMD EPYC).", "ωB97M-V single point (153 atoms): 1,544 s on 16 vCPUs (AMD EPYC)."]}